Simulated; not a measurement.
{"formula": "UPb3", "space_group": "Pm-3m", "property": "orbital make-up of the electronic states", "method": {"name": "r²SCAN, with Löwdin's projections of the states", "program": "our DFT code", "known_error": "In our tests on 61 crystals, our DFT code and VASP agreed within 0.05 eV on a centre and 1 point on a share nine times in ten, but another choice of orbitals often changes a share by 10 to 60% of itself, and typically moves a centre by 0.1 eV, or by 0.3 for an early metal's d and 0.7 for a metal's p."}, "notes": ["Our DFT code projects the states on free atoms' orbitals, made orthogonal by Löwdin's method, and our own script averages over energy, so counts and shares are approximate.", "A shell's centre is the mean energy of the middle 80% of its filled states, over all its element's atoms, and its marks are the means around their 10% and 90% points. Its count includes its share of the bonds, so a formally empty shell has one too.", "Energies are from the Fermi level, and states are counted down to −12 eV, or −17 for U 6d, Pb 6s and Pb 6p. A shell may have gaps between its marks, so its centre is a mean and needn't be a level. Weight in a distant band can pull a mark far out, and the centre too.", "In reality the 5f states of U are much changed by spin–orbit coupling and by correlation, which are left out, so their figures are only a rough guide.", "Densities of states are of both spins, and are converged to about 5%, except beside narrow peaks and in dips. Those at the Fermi level are averaged over about 0.1 eV, so beside a steep edge they take in its tail.", "The rest of the states lies in shells that aren't named, such as most elements' outer s, or in no orbital, as between the atoms. Most metals' empty p shells aren't projected on, so their neighbours' counts and shares take in part of that weight.", "The d shell of U is wide enough to take in part of the neighbours' states, so its weight in the filled states and at the Fermi level can be too high.", "These states are calculated without spin–orbit coupling, which would split Pb 6p.", "The remaining notes are on the crystal's structure and ground state.", "A partly filled 5f shell has several states in r²SCAN, and a calculation can end in one that is up to 0.1 eV per atom above the lowest, with another gap and another ranking of the magnetic orders. In our tests, r²SCAN's volumes for metals with moments on uranium ran from 4% too small to 7% too large.", "DFT can miss strong correlation in the 5f bands of uranium, so the real states at the Fermi level may be quite different.", "r²SCAN can give a metal moments that are too large, or that the real one lacks, and can choose the wrong order."], "caution": "The crystal's structure or ground state is in some doubt; see the notes after the results.", "structure": {"cell": {"a": 4.859}, "sites": [["U", "1a", 0, 0, 0], ["Pb", "3c", 0, 0.5, 0.5]], "relaxed_in": "r²SCAN", "starting_structure": "a measured one from the Crystallography Open Database"}, "values": {"filled_shells": {"U 6d": {"electrons_per_atom": 2.5, "centre_eV": -3.04, "lower_mark_eV": -8.9, "upper_mark_eV": -0.6}, "U 5f": {"electrons_per_atom": 3.1, "centre_eV": -1.02, "lower_mark_eV": -1.8, "upper_mark_eV": -0.4}, "Pb 6s": {"electrons_per_atom": 1.6, "centre_eV": -8.6, "lower_mark_eV": -10.7, "upper_mark_eV": -4.2}, "Pb 6p": {"electrons_per_atom": 2.3, "centre_eV": -2.71, "lower_mark_eV": -7.4, "upper_mark_eV": -0.8}}, "states_at_the_fermi_level_per_eV_per_atom": 0.62, "mean_states_per_eV_per_atom_in_ranges_from_the_fermi_level": {"−1.5 to 0 eV": 0.87, "−0.3 to 0 eV": 0.67, "0 to 0.3 eV": 0.64, "0 to 1.5 eV": 1.33}, "shares_at_the_fermi_level_percent": {"Pb 6p": 42, "U 5f": 28, "U 6d": 18, "Pb 6s": 8, "the rest": 4}, "states_at_the_fermi_level_per_eV_per_atom_of_its_element": {"U 6d": 0.45, "U 5f": 0.7, "Pb 6s": 0.063, "Pb 6p": 0.35}}, "ground_state": {"method": "r²SCAN", "program": "our DFT code", "energy_above_hull_meV_per_atom": 0, "magnetic_order": "antiferromagnetic", "kind_of_order_is_decided_in_this_method": false}, "notes_on_the_results": {"notes": ["Within 1.5 eV of the Fermi level the density of states, per eV and atom and averaged over about 0.1 eV, is highest (2.34) at the upper end of that range. Within 1.5 eV of the Fermi level it is lowest (0.44) at −0.45 eV.", "The remaining notes are on the crystal's structure and ground state.", "The ground state's moments on uranium are the spins alone, without the orbital moments that spin–orbit coupling brings. The real moments on uranium, and their order, may be quite different, and in many such metals they vanish.", "Relaxing the crystal in its magnetic order failed or led to another order, so its structure is not its own minimum.", "Its orders lie further apart than couplings of spins could put them, mostly by their fillings of the 5f orbitals, so the order is in doubt."]}, "run_times": {"this_property": ["Our DFT code, r²SCAN single point with density of states (8 atoms, 175 k-points, 1,400-point k-mesh for the density of states, spin-polarised): 19 s on 16 vCPUs (AMD EPYC)."]}}